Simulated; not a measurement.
{"formula": "W2SeS3", "space_group": "Pm", "property": "point defect", "of": {"defect": "Se vacancy"}, "method": {"name": "DD-RSH-CAM supercell at one k-point, with the atoms held where r²SCAN+rVV10 left them after a search in PBEsol, and corrected for its size", "program": "VASP 6.6.1, with our DFT code for the band gap and the permittivities, and pydefect 0.10.1 for the correction", "known_error": "Seven anion vacancies' levels were 0.2 eV from measured ones on average."}, "notes": ["Charges from +2 to −2 were calculated, in a supercell of 48 atoms whose images lie 9.7 Å apart. There, at one mean-value k-point, away from Γ, VASP relaxed nine defect structures with PBEsol, and then, with r²SCAN+rVV10, the best at each charge that the defect held. A relaxation stops, often at its first step in the second functional, once it is predicted to gain under 4 meV more in the first or 8 meV in the second, and that gain is counted. One that runs out of steps may have up to 50 meV left. The size correction (after Kumagai and Oba) uses a static permittivity of 5.7 to 13.7 by axis.", "The remaining notes are on the crystal's structure and ground state.", "The gap in r²SCAN+rVV10 is typically 20 to 30% too narrow, by our tests.", "With spin–orbit coupling a gap in r²SCAN+rVV10 is usually too narrow, so it needn't be nearer the real one than the gap without."], "caution": "The crystal's structure or ground state is in some doubt; see the notes after the results.", "structure": {"cell": {"a": 5.544, "b": 3.204, "c": 7.343, "beta": 120.31}, "sites": [["W", "1a", 0, 0, 0], ["W", "1b", 0.4943, 0.5, 0.9994], ["Se", "1a", 0.8442, 0, 0.2696], ["S", "1a", 0.5032, 0, 0.758], ["S", "1b", -0.0016, 0.5, 0.7539], ["S", "1b", 0.3274, 0.5, 0.2443]], "relaxed_in": "r²SCAN+rVV10", "starting_structure": "a calculated one from the Open Quantum Materials Database"}, "values": {"host_band_gap_eV": 1.56, "stable_charges": [0, -1], "transition_levels": [{"charges": "0/-1", "above_valence_band_eV": 1.09, "below_conduction_band_eV": 0.48}]}, "ground_state": {"method": "r²SCAN+rVV10", "program": "our DFT code", "energy_above_hull_meV_per_atom": 3, "magnetic_order": "none"}, "notes_on_the_results": {"notes": ["VASP then ran DD-RSH-CAM on three of the defect's structures and on the perfect cell, with the atoms held. Those are the states that were stable in r²SCAN or might become so, and the hybrid hasn't tested any other charge. The valence-band top is the perfect cell's highest level, moved by r²SCAN's step from its k-point to the true top, and the gap of 1.6 eV is DD-RSH-CAM's by our DFT code. These values leave out spin–orbit coupling, which narrows the ground state's gap by 0.13 eV. DD-RSH-CAM's share of exact exchange falls from 100% at short range to 9% at long range, which is the inverse of the crystal's electronic permittivity, and is half way between at 0.3 Å. Where a band edge is made of d levels whose shell isn't full, DD-RSH-CAM's gap can be far too wide: by 1 to 3 eV in the monoxides from MnO to NiO (Liu et al., 2020, J. Phys.: Condens. Matter 32, 015502). In our tests it is 0.7 eV too wide in TiO₂, whose shell is empty, and in LiCoO₂, whose cobalt has no moment, it is 6.5 eV where HSE06 gives 4.2.", "As the Fermi level rises through the gap, the defect's charge goes from 0 to −1. (0/−1) lies 1.09 eV above the valence-band top and 0.48 eV below the conduction-band bottom. No positive state was found to be stable in the gap.", "Counting from the valence-band top, the study from r²SCAN+rVV10's energies, in HSE06's gap of 1.5 eV, has (0/−1) at 1.04 eV. That puts (0/−1) 0.50 eV below HSE06's conduction-band bottom.", "At a charge of 0, its 3 nearest W (at first 2.53 Å away) move by under 0.05 Å on average. At a charge of −1, with one unpaired electron and 52% of the atoms' spin on one W, its 3 nearest W (at first 2.53 Å away) move by under 0.05 Å on average.", "The remaining notes are on the crystal's structure and ground state.", "The crystal's relaxation moved far from the starting structure."]}, "run_times": {"this_property": ["Our DFT code, r²SCAN DFPT permittivity and Born charges with their ground state (6 atoms, 140 k-points, further k-points of its own for the field's response): 21 s on 16 vCPUs (AMD EPYC).", "Our DFT code, RPA@r²SCAN dielectric matrix at one q-point with its ground state (6 atoms, 9 k-points, 1,011 empty bands, 150 eV screening cutoff): 17 s on 16 vCPUs (AMD EPYC).", "Our DFT code, DD-RSH-CAM single point (6 atoms, 144 k-points): 47 s on 16 vCPUs (AMD EPYC).", "Our DFT code, DD-RSH-CAM's screened stand-in single point with band energies (6 atoms, 144 k-points, bands at 3 k-points): 74 s on 16 vCPUs (AMD EPYC).", "Our DFT code, r²SCAN single point, 2 runs (6 atoms): 7 s (72 k-points) and 13 s (320 k-points) on 4 vCPUs (AMD EPYC).", "Our DFT code, r²SCAN single point with band energies, 3 runs (6 atoms): from 6 s (180 k-points, bands at 4 k-points) to 18 s (72 k-points, bands at 165 k-points) on 4 vCPUs (AMD EPYC), summing to 33 s.", "Our DFT code, HSE06 single point with band energies (6 atoms, 144 k-points, bands at 3 k-points): 67 s on 16 vCPUs (AMD EPYC).", "Our DFT code, r²SCAN DFPT Γ-point phonons, permittivity and Born charges with their ground state (6 atoms, 140 k-points, further k-points of its own for the field's response): 30 s on 16 vCPUs (AMD EPYC).", "pydefect, finite-size charge corrections, 11 runs: 2 to 3 s each on 4 vCPUs, summing to 27 s.", "Its runs, timed or not, include those on the perfect crystal, and the semilocal search for the defect's structures."]}}